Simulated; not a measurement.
{"formula": "CdZn2S3", "space_group": "Cc", "property": "large polarons", "method": {"name": "r²SCAN, by Fröhlich's model and Feynman's solution of it, from the band masses, the Born charges and the vibrations at Γ", "program": "dft", "known_error": "In our tests on six simple semiconductors and halides, the electrons' coupling lay within 20% of the value that follows from measurements in five (listed by Devreese, arXiv:cond-mat/0004497) and was half of it in CuCl (whose measured phonon we took from memory), and holes, edges of d or f bands and compounds of Pb, Bi or Po weren't tested."}, "notes": ["Masses are in electron masses, at the polar phonons' energy from each band edge, and α is the Fröhlich coupling. The model leaves out short-range forces, which can trap a carrier whatever its α.", "The remaining notes are on the crystal's structure and ground state.", "The gap in r²SCAN is typically 20 to 30% too narrow, by our tests."], "values": {"electron_frohlich_coupling": 0.554, "electron_polaron_binding_meV": 22, "electron_polaron_mass_m_e": 0.2, "hole_frohlich_coupling": 1.18, "hole_polaron_binding_meV": 47, "hole_polaron_mass_m_e": 0.98, "mean_longitudinal_polar_phonon_meV": 40}, "structure": {"cell": {"a": 6.787, "b": 11.804, "c": 6.76, "beta": 109.08}, "sites": [["Cd", "4a", 0, 0.0869, 0], ["Zn", "4a", 0.0004, 0.417, 0.0028], ["Zn", "4a", 0.0017, 0.2547, 0.5038], ["S", "4a", 0.1053, 0.4185, 0.3696], ["S", "4a", 0.1357, 0.2625, 0.8717], ["S", "4a", 0.1386, 0.0947, 0.3946]], "relaxed_in": "r²SCAN", "starting_structure": "a calculated one from the Alexandria database"}, "ground_state": {"method": "r²SCAN", "program": "dft", "energy_above_hull_meV_per_atom": 10, "magnetic_order": "none"}, "notes_on_the_results": {"notes": ["ε∞ is 5.48 and ε₀ is 8.87, and 1/ε∞ − 1/ε₀, as a mean over directions, is 0.0696. The longitudinal polar modes that screen most lie at about 40 meV.", "Electrons, at Γ: the conductivity mass is 0.18, and α uses ⟨√m⟩² = 0.18. Summed over the polar modes, α is 0.55, and with a mean phonon of 40 meV the length √(ħ/2mω) is 23.0 Å. The polaron is bound by 22.0 meV, and its mass is 0.20.", "Holes, at Γ: the conductivity mass is 0.79, and α uses ⟨√m⟩² = 0.83, over 3 bands. Summed over the polar modes, α is 1.18, and with a mean phonon of 40 meV the length √(ħ/2mω) is 10.8 Å. The polaron is bound by 47.4 meV, and its mass is 0.98. By direction and band, the masses run from about 0.16 to 2.5 or more, so one mass stands for them only roughly."]}, "run_times": {"this_property": ["r²SCAN DFPT Γ-point phonons, permittivity and Born charges with their ground state (12 atoms, 4×4×4 k-mesh, further k-points of its own for the field's response): 87 s on 16 vCPUs (AMD EPYC).", "r²SCAN single point with band energies (12 atoms, 36 k-points, bands at 105 k-points): 20 s on 16 vCPUs (AMD EPYC).", "Together these used 29 vCPU-minutes."]}}